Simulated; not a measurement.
{"formula": "Ti2WSi2", "space_group": "P4/mbm", "property": "optical response and colour of a metal", "method": {"name": "r²SCAN", "program": "dft", "known_error": "In our tests on 21 metals, its reflectance near 633 nm missed the measured one by 4 percentage points in the median, but by 19 to 28 in copper, TiN and AuAl₂, and in an earlier test by 38 in VN."}, "notes": ["The spectrum is that of independent particles, without local fields or spin–orbit coupling. The free electrons' damping isn't calculated, but taken as 0.1 eV. The transitions between bands are smeared by 0.1 eV, and their lifetimes, which would smooth peaks and dips, are left out.", "A reflectance is a flat surface's at normal incidence, and the colour is that of its mirror reflection in daylight. They and ε are means over polarisations. The film is free-standing and has that mean ε, and the sunlight is AM1.5G. The sphere is far smaller than the wavelength, and a value for a range is a mean over photon energy. The dip is the lowest clear local minimum from 390 to 750 nm, and its place is only rough.", "The lowest plasmon is taken as the first energy at which ε₁ rises through zero with an ε₂ under 2, or under 5 if that zero is sharp. The strongest peak of energy loss can lie far higher. Over 8 eV ε₁ often grazes zero, so the plasmon can be many eV wide, and another zero could have counted. Its energy hasn't been tested against measurement."], "structure": {"cell": {"a": 6.511, "c": 3.458}, "sites": [["Ti", "4g", 0.1724, 0.6724, 0], ["W", "2b", 0, 0, 0.5], ["Si", "4h", 0.3716, 0.8716, 0.5]], "relaxed_in": "r²SCAN", "starting_structure": "a calculated one from the Alexandria database"}, "values": {"unscreened_plasma_energy_of_free_electrons_eV": 2.88, "least_unscreened_plasma_energy_over_polarisations_eV": 2.83, "polarisation_of_plasmon_and_onset": "none, as they are those of the mean ε", "lowest_plasmon_eV": 20.34, "interband_onset_eV": null, "reflectance_percent": {"450 nm": 47, "550 nm": 49, "633 nm": 49, "650 nm": 50}, "permittivity_at_633_nm": {"ε1": 3.8, "ε2": 19}, "dip_in_reflectance": {"wavelength_nm": 460, "reflectance_percent": 47}, "interband_ε2": {"0.5 eV": 68, "0.75 eV": 53, "1 eV": 39, "1.25 eV": 33, "1.5 eV": 25, "2 eV": 19, "3 eV": 18, "5 eV": 8.4}, "colour_CIELAB": {"L*": 76, "a*": -1, "b*": 1, "C*": 2}, "sunlight_absorbed_by_an_opaque_piece_percent": 44, "daylight_through_a_10_nm_film_percent": 24, "width_of_hyperbolic_range_eV": 0.0, "absorption_of_a_small_sphere_in_water_um2_per_um3": {"400 to 700 nm": 12, "700 to 1350 nm": 5.0}, "mean_interband_ε2_from_800_to_2500_nm": 42}, "ground_state": {"method": "r²SCAN", "program": "dft", "energy_above_hull_meV_per_atom": 0, "magnetic_order": "none"}, "notes_on_the_results": {"notes": ["The free electrons' plasma energy is 2.88 eV (2.9 across c and 2.8 along c). The mean ε₁ first rises through zero at 0.38 eV, but with an ε₂ of 87 that is too damped to count as a plasmon. The lowest zero that is sharp, or has little loss, is the plasmon at 20.34 eV.", "Up to 8 eV, the mean ε₂ of the transitions between bands has a local peak of 11 at 6.1 eV. It is already over 1 at 0.3 eV, the lowest energy that is looked at, so no onset is given. A clear window, in which it stays under 1 just above the plasmon, is looked for only where the plasmon lies under 5 eV.", "At 633 nm, depending on the polarisation, it reflects 52% across c and 43% along c, a contrast of 9 points.", "Between 0.5 and 5 eV, a small sphere of it in water absorbs with its most prominent peak at 4.80 eV, where its cross-section for each volume is 49 μm² per μm³ and ε is 0.34 + 7.7i for the polarisation that absorbs most. The sphere's plasmon needs ε₁ near −3.5 and a small ε₂.", "From 3.11 eV to 4.61 eV, ε₁ is negative for one polarisation and positive for another, and that is the widest of several such stretches. But to count as hyperbolic it has to be larger in size than ε₂ in both, and no such range is 0.05 eV wide. Within that stretch it comes nearest at 3.28 eV, where ε is −2.5 + 16i across c and 4.3 + 15i along c."]}, "run_times": {"this_property": ["r²SCAN single point with independent-particle optics (10 atoms, 400 k-points, 76 empty bands, k·p interpolation between the k-points): 26 min on 4 vCPUs (Intel Xeon)."]}}